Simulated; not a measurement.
{"formula": "CuV3O8", "space_group": "P-1", "property": "band gap", "method": {"name": "HSE06, without phonons or spin–orbit coupling", "program": "dft", "known_error": "In our tests on 44 magnetic insulators of 3d metals, HSE06 missed the measured gap, mostly an edge of absorption, by 0.7 eV on average, and was usually too wide."}, "notes": ["The least direct gap is taken within one spin.", "HSE06 can hold up moments and open a false gap in a compound that is really a metal, as many with one d electron or a mixed valence are.", "Coordinates of k are in the reciprocal axes of the conventional cell.", "The remaining notes are on the crystal's structure and ground state.", "r²SCAN binds monovalent Cu in oxides too weakly against divalent Cu and the metal, by about 0.1 eV for each Cu atom in our test against measurement. So it makes Cu₂O unstable against CuO and Cu, though the real one is stable.", "r²SCAN can choose the wrong magnetic order, or give one to a crystal that really has none."], "structure": {"cell": {"a": 4.88, "b": 5.185, "c": 6.545, "alpha": 82.53, "beta": 88.49, "gamma": 66.71}, "sites": [["Cu", "1a", 0, 0, 0], ["V", "1b", 0, 0, 0.5], ["V", "2i", 0.3659, 0.3227, 0.7257], ["O", "2i", 0.2162, 0.2367, 0.939], ["O", "2i", 0.2323, 0.2128, 0.536], ["O", "2i", 0.2357, 0.8512, 0.2595], ["O", "2i", 0.2532, 0.6918, 0.6779]], "relaxed_in": "r²SCAN", "starting_structure": "a calculated one from the Open Quantum Materials Database"}, "values": {"band_gap_eV": 2.4, "gap_type": "indirect", "valence_top_at": "zone-boundary point k = (0.5, 0.5, 0.5)", "conduction_bottom_at": "Γ", "least_direct_gap_eV": 2.58, "least_direct_gap_at": "zone-boundary point k = (0.5, 0, −0.5)", "sizes_of_the_largest_moments_within_atomic_spheres_μB": {"V": 0.76, "Cu": 0.74}}, "ground_state": {"method": "r²SCAN", "program": "dft", "energy_above_hull_meV_per_atom": 27, "band_gap_eV": 0.42, "magnetic_order": "ferrimagnetic"}, "notes_on_the_results": {"notes": ["Both edges belong to the spin of the negative moments.", "The remaining notes are on the crystal's structure and ground state.", "The crystal's relaxation began in space group C2/m with 12 atoms in the primitive cell, and didn't keep that symmetry."]}, "run_times": {"this_property": ["HSE06 single point with band energies (12 atoms, 48 k-points, bands at 6 k-points, spin-polarised): 2.1 min on 16 vCPUs (AMD EPYC)."]}}